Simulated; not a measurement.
{"formula": "Zr3Ru4In", "space_group": "R-3m", "property": "surface energy and work function", "of": {"face": "(0 1 -1 2)", "terminations": ["2 Ru, with 2 Zr at 0.94 Å beneath it as cut", "ZrIn, with 2 Ru at 0.93 Å beneath it as cut"]}, "method": {"name": "r²SCAN on a slab", "program": "dft", "known_error": "In our r²SCAN tests, work functions were 0.2 eV too low on average and up to 0.7 (37 faces of 16 crystals), and five elements' mean surface energies within 21% of measurement; compounds' are untested."}, "notes": ["The surface stress is rough: in our test on one face of a metal, it went from 0.8 to 1.9 N/m with the mesh and the thickness.", "The cut breaks 22.0 Zr–Ru (2.71 to 2.86 Å), 13.8 Ru–Ru (3.19 to 3.22 Å), 11.0 Ru–In (2.84 Å), 8.3 Zr–In (3.19 Å) and 8.3 Zr–Zr (3.29 Å) bonds per nm², for the two new faces together.", "The slab's two sides differ, so its energy and stress are their means, and any pair of numbers is in the order of the terminations.", "The slab is bare and stoichiometric. A learned potential (PET-OMat) chose its cut and starting positions, from which r²SCAN relaxed it, with its middle held. A reconstruction may have been missed, and no other thickness was tried."], "structure": {"cell": {"a": 4.588, "c": 22.378}, "sites": [["Zr", "3a", 0, 0, 0], ["Zr", "6c", 0, 0, 0.246], ["Ru", "6c", 0, 0, 0.1213], ["Ru", "6c", 0, 0, 0.3731], ["In", "3b", 0, 0, 0.5]], "relaxed_in": "r²SCAN", "starting_structure": "a calculated one from the Alexandria database", "slab": {"atoms": 24, "thickness_A": 11.2, "surface_cell": {"a": 4.59, "b": 7.92, "gamma": 90.0}}}, "values": {"mean_surface_energy_J_per_m2": 2.56, "work_function_eV": [3.84, 3.79], "mean_tensile_surface_stress_averaged_over_directions_N_per_m": 2.8, "outer_atoms_move_out_from_slab_middle_A": [{"Ru": -0.25}, {"In": 0.01, "Zr": -0.17}]}, "ground_state": {"method": "r²SCAN", "program": "dft", "energy_above_hull_meV_per_atom": 0, "magnetic_order": "none"}, "notes_on_the_results": {"notes": ["Another cut of this face gives 2.47 J/m², as the mean of its two sides.", "Another cut of this face gives 2.45 J/m²."]}, "run_times": {"this_property": ["The learned potential PET-OMat, first guess at the structure, which DFT may not use (8 atoms): 7 s on 4 vCPUs (Intel Xeon).", "The learned potential PET-OMat, screening and relaxations of candidate slabs, 4 runs (at most 112 atoms): from 31 s (1 face) to 1.9 min (15 faces) on 16 vCPUs, summing to 3.7 min.", "r²SCAN relaxation in a fixed cell (16 atoms, 64 k-points, cell with vacuum, 5 steps): 44 s on 4 vCPUs (Intel Xeon 6975P-C).", "r²SCAN relaxation in a fixed cell (32 atoms, 40 k-points, cell with vacuum, 5 steps): 4 s on one H100 GPU.", "r²SCAN relaxation in a fixed cell, 5 runs (cell with vacuum): from 59 s (24 atoms, 40 k-points, 5 steps) to 2.1 min (24 atoms, 64 k-points, 7 steps) on 16 vCPUs, summing to 6.7 min.", "r²SCAN single point, 7 runs: from 27 s (8 atoms, 1,296 k-points) to 5.1 min (48 atoms, 48 k-points, cell with vacuum) on 4 vCPUs, summing to 21 min.", "r²SCAN single point, 5 runs: from 40 s (8 atoms, 1,512 k-points) to 1.9 min (24 atoms, 84 k-points, cell with vacuum) on 16 vCPUs (Intel Xeon), summing to 7.1 min.", "Together these used 6.2 vCPU-hours and 4 s of an H100.", "These runs were for 7 cuts of its faces together."]}}